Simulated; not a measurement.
{"formula": "C13H7ClF3NO2S", "space_group": "P-1", "property": "electric field gradients and quadrupole couplings", "method": {"name": "r²SCAN+rVV10", "program": "dft", "known_error": "In our tests on 74 crystals, 83 quadrupole couplings of various elements lay typically 10% from the measured ones, and within 25% four times in five, though small ones can be far off."}, "notes": ["The gradients are for atoms at rest. Vzz is the tensor's principal value of largest size. A coupling is the size of eQVzz/h, for the isotope's tabulated quadrupole moment Q (Stone, IAEA, INDC(NDS)-0833, 2021). A site's number counts its element's sites in the structure's order.", "Our tests had no ²H, and no ¹⁴N in a molecule. Where water or a CH₃, NH₃ or NH₄ group turns, a measured coupling is an average, and can be far smaller.", "The remaining notes are on the crystal's structure and ground state.", "In a crystal of molecules, the gap in r²SCAN+rVV10 was typically 35 to 45% narrower than by G₀W₀ in our tests."], "caution": "Some of these results are doubtful; see the notes after them.", "values": {"sites": {"C1": {"Vzz_1e21_V_per_m2": -2.29, "asymmetry": 0.28}, "C2": {"Vzz_1e21_V_per_m2": 2.58, "asymmetry": 0.24}, "C3": {"Vzz_1e21_V_per_m2": 3.02, "asymmetry": 0.07}, "C4": {"Vzz_1e21_V_per_m2": 2.58, "asymmetry": 0.47}, "C5": {"Vzz_1e21_V_per_m2": -2.39, "asymmetry": 0.92}, "C6": {"Vzz_1e21_V_per_m2": 3.56, "asymmetry": 0.18}, "C7": {"Vzz_1e21_V_per_m2": 3.09, "asymmetry": 0.08}, "C8": {"Vzz_1e21_V_per_m2": -3.65, "asymmetry": 0.53}, "C9": {"Vzz_1e21_V_per_m2": 2.49, "asymmetry": 0.77}, "C10": {"Vzz_1e21_V_per_m2": -1.63, "asymmetry": 0.75}, "C11": {"Vzz_1e21_V_per_m2": 3.31, "asymmetry": 0.28}, "C12": {"Vzz_1e21_V_per_m2": -4.01, "asymmetry": 0.05}, "C13": {"Vzz_1e21_V_per_m2": 2.58, "asymmetry": 0.23}, "H1": {"Vzz_1e21_V_per_m2": 2.87, "asymmetry": 0.06, "isotope": "2H", "quadrupole_coupling_size_MHz": 0.198, "highest_NQR_line_MHz": 0.152}, "H2": {"Vzz_1e21_V_per_m2": 2.84, "asymmetry": 0.08, "isotope": "2H", "quadrupole_coupling_size_MHz": 0.196, "highest_NQR_line_MHz": 0.151}, "H3": {"Vzz_1e21_V_per_m2": 2.74, "asymmetry": 0.05, "isotope": "2H", "quadrupole_coupling_size_MHz": 0.19, "highest_NQR_line_MHz": 0.145}, "H4": {"Vzz_1e21_V_per_m2": 2.85, "asymmetry": 0.07, "isotope": "2H", "quadrupole_coupling_size_MHz": 0.197, "highest_NQR_line_MHz": 0.151}, "H5": {"Vzz_1e21_V_per_m2": 2.89, "asymmetry": 0.07, "isotope": "2H", "quadrupole_coupling_size_MHz": 0.2, "highest_NQR_line_MHz": 0.153}, "H6": {"Vzz_1e21_V_per_m2": 2.89, "asymmetry": 0.05, "isotope": "2H", "quadrupole_coupling_size_MHz": 0.2, "highest_NQR_line_MHz": 0.152}, "H7": {"Vzz_1e21_V_per_m2": 2.84, "asymmetry": 0.07, "isotope": "2H", "quadrupole_coupling_size_MHz": 0.197, "highest_NQR_line_MHz": 0.151}, "O1": {"Vzz_1e21_V_per_m2": -21.5, "asymmetry": 0.76, "isotope": "17O", "quadrupole_coupling_size_MHz": 13.3, "highest_NQR_line_MHz": 3.67}, "O2": {"Vzz_1e21_V_per_m2": -21.5, "asymmetry": 0.71, "isotope": "17O", "quadrupole_coupling_size_MHz": 13.3, "highest_NQR_line_MHz": 3.7}, "N": {"Vzz_1e21_V_per_m2": -2.05, "asymmetry": 0.37, "isotope": "14N", "quadrupole_coupling_size_MHz": 1.01, "highest_NQR_line_MHz": 0.855}, "S": {"Vzz_1e21_V_per_m2": -21.1, "asymmetry": 0.92, "isotope": "33S", "quadrupole_coupling_size_MHz": 35.3, "highest_NQR_line_MHz": 20.0}, "Cl": {"Vzz_1e21_V_per_m2": 35.1, "asymmetry": 0.14, "Vzz_axis": "towards a neighbouring C", "isotope": "35Cl", "quadrupole_coupling_size_MHz": 69.3, "highest_NQR_line_MHz": 34.7}, "F1": {"Vzz_1e21_V_per_m2": 27.2, "asymmetry": 0.06}, "F2": {"Vzz_1e21_V_per_m2": 27.4, "asymmetry": 0.05}, "F3": {"Vzz_1e21_V_per_m2": 27.2, "asymmetry": 0.04}}}, "structure": {"cell": {"a": 6.836, "b": 8.288, "c": 11.647, "alpha": 82.27, "beta": 85.32, "gamma": 71.15}, "sites": [["C", "2i", 0.0157, 0.1195, 0.3483], ["C", "2i", 0.0094, 0.2862, 0.504], ["C", "2i", 0.094, 0.7776, 0.5675], ["C", "2i", 0.159, 0.6789, 0.8693], ["C", "2i", 0.1725, 0.8459, 0.8582], ["C", "2i", 0.2042, 0.5706, 0.9712], ["C", "2i", 0.2299, 0.081, 0.3353], ["C", "2i", 0.2232, 0.2453, 0.4904], ["C", "2i", 0.2385, 0.8953, 0.9556], ["C", "2i", 0.26, 0.6269, 0.0679], ["C", "2i", 0.2794, 0.7884, 0.0596], ["C", "2i", 0.289, 0.5151, 0.1812], ["C", "2i", 0.3344, 0.144, 0.4064], ["H", "2i", 0.0743, 0.6349, 0.4299], ["H", "2i", 0.1141, 0.6336, 0.7959], ["H", "2i", 0.1989, 0.4404, 0.9756], ["H", "2i", 0.2605, 0.7475, 0.5565], ["H", "2i", 0.3165, 0.002, 0.2698], ["H", "2i", 0.3286, 0.8335, 0.1315], ["H", "2i", 0.5008, 0.1136, 0.3961], ["O", "2i", 0.2923, 0.1098, 0.0434], ["O", "2i", 0.265, 0.1469, 0.8569], ["N", "2i", 0.2671, 0.061, 0.9521], ["S", "2i", 0.1105, 0.9856, 0.73], ["Cl", "2i", 0.3547, 0.3203, 0.5812], ["F", "2i", 0.1054, 0.5295, 0.2399], ["F", "2i", 0.3754, 0.3487, 0.167], ["F", "2i", 0.4074, 0.5556, 0.2524]], "relaxed_in": "r²SCAN+rVV10", "starting_structure": "a measured one from the Crystallography Open Database"}, "ground_state": {"method": "r²SCAN+rVV10", "program": "dft", "energy_above_hull_meV_per_atom": 383, "magnetic_order": "none"}, "notes_on_the_results": {"notes": ["By Löwdin's projections, Cl's p orbital along the axis of Vzz holds 1.27 electrons, and the two across it 1.93 each on average. These counts move charge from anions to cations, so they compare only between sites with like neighbours, and to about 0.03 electron. In our tests such counts followed large changes of a gradient, but not always those of about 10%.", "Where the asymmetry is near 1, Vzz's sign and axis say little.", "The remaining notes are on the crystal's structure and ground state.", "Its volume ends 8% smaller than in the measured structure from which it began. The calculation leaves out thermal and zero-point expansion."]}, "run_times": {"this_property": ["r²SCAN+rVV10 single point with electric field gradients (56 atoms, 80 k-points): 45 s on 16 vCPUs (Intel Xeon).", "r²SCAN+rVV10 single point (56 atoms, 80 k-points): 80 s on 16 vCPUs (Intel Xeon).", "Together these used 33 vCPU-minutes."]}}